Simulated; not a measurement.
{"formula": "Pt6In2B", "space_group": "Fm-3m", "property": "relaxed structure and formation energy", "method": {"name": "r²SCAN", "program": "our DFT code", "known_error": "On alloys and other crystals with few anions or none in our tests, it missed measured formation enthalpies by 0.05 eV per atom and volumes by 1.5% on average. Its competing phases and elements may have used any of our builds. Put on one zero, their energies agreed within 0.13 meV per atom in nine of ten, but about one magnetic run in fifty ended in another state."}, "notes": ["A learned potential took the relaxation's first steps, and DFT finished it. No distortion of lower symmetry was looked for, except any that an order of spins or orbitals brings, so the crystal may be unstable against one.", "The values with spin–orbit coupling rest on a further run, with no atom moved. All the others leave it out. In our tests on six compounds, our DFT code and VASP differed by 0.01 eV per atom on average in the coupling's effect on the formation energy.", "The hull is built from a list of measured and predicted phases of these elements, in the same method. Most of those were relaxed by a learned potential and then loosely by DFT, which in a few left the potential's cell as it was.", "In our tests the cohesive energies of 22 transition metals missed by 0.4 eV per atom on average, and a compound carries its elements' errors in proportion.", "The states at the Fermi level are averaged over about 0.1 eV.", "Our list of phases has no other structure of this formula, so none was compared."], "caution": "Some of these results are doubtful; see the notes after them.", "values": {"formation_energy_eV_per_atom": -0.463, "energy_above_hull_meV_per_atom": 0, "cohesive_energy_eV_per_atom": 5.47, "band_gap_eV": 0.0, "states_at_fermi_level_per_eV_per_atom": 0.5, "unenhanced_sommerfeld_coefficient_mJ_per_K2_per_mol_of_atoms": 1.17, "density_g_per_cm3": 16.83, "volume_Å3_per_atom": 15.47, "magnetic_order": "none", "formation_energy_with_spin_orbit_eV_per_atom": -0.423, "band_gap_with_spin_orbit_eV": 0.0, "states_at_fermi_level_with_spin_orbit_per_eV_per_atom": 0.41, "dimensions_of_bonding": 3, "is_polar": false, "nearest_neighbours_Å": {"Pt–B": 2.1, "Pt–In": 2.91}, "neighbours": {"Pt": "1 B at 2.10 Å, 8 Pt (4 at 2.84 and 4 at 2.98 Å) and 4 In at 2.91 Å", "In": "12 Pt at 2.91 Å [cuboctahedron]", "B": "6 Pt at 2.10 Å [BPt₆ octahedron]"}, "lowest_mixture_of_other_formulas": [{"formula": "Pt7InB2", "space_group": "C222", "share_of_atoms": 0.556, "formation_energy_eV_per_atom": -0.363, "structure_is_by_analogy": true}, {"formula": "Pt3In2", "space_group": "P6_3/mmc", "share_of_atoms": 0.37, "formation_energy_eV_per_atom": -0.583, "structure_is_from": "the Materials Project"}, {"formula": "Pt3In", "space_group": "Pm-3m", "share_of_atoms": 0.074, "formation_energy_eV_per_atom": -0.433, "structure_is_from": "the Materials Project"}], "energy_above_that_mixture_meV_per_atom": -14}, "structure": {"cell": {"a": 8.227}, "sites": [["Pt", "24e", 0.2557, 0, 0], ["In", "8c", 0.25, 0.25, 0.25], ["B", "4a", 0, 0, 0]], "relaxed_in": "r²SCAN", "before_relaxation": {"source": "a calculated one from the Alexandria database", "space_group": "Fm-3m", "cell": {"a": 8.304}, "sites": [["Pt", "24e", 0.2557, 0, 0], ["In", "8c", 0.25, 0.25, 0.25], ["B", "4a", 0, 0, 0]]}}, "notes_on_the_results": {"notes": ["In a separate calculation of its elastic constants at 0 K, a strain lowered the structure's energy, so it came out mechanically unstable. These values are for it undistorted.", "The formation energy is relative to fcc Pt, tetragonal In and α-rhombohedral B.", "The relaxed crystal is itself among the listed phases, one from Alexandria.", "No lower state came from starting with parallel spins."]}, "run_times": {"relaxation_and_ground_state": ["The learned potential PET-MAD, first guess at the structure, which DFT may not use (9 atoms): 17 s on 4 vCPUs (AMD EPYC).", "Our DFT code, r²SCAN single point, 5 runs (9 atoms): from 6 s (4×4×4 k-mesh, spin-polarised) to 10 s (9×9×9 k-mesh) on 4 vCPUs (AMD EPYC), summing to 40 s.", "Our DFT code, r²SCAN relaxation (9 atoms, 7×7×7 k-mesh, 4 steps): 13 s on 4 vCPUs (AMD EPYC).", "Our DFT code, r²SCAN single point with band energies (9 atoms, 7×7×7 k-mesh, bands at 72 k-points): 15 s on 4 vCPUs (AMD EPYC).", "Our DFT code, r²SCAN single point with density of states (9 atoms, 5×5×5 k-mesh, 10×10×10 k-mesh for the density of states): 14 s on 4 vCPUs (AMD EPYC).", "Our DFT code, r²SCAN+SOC single point with density of states (9 atoms, 5×5×5 k-mesh, 10×10×10 k-mesh for the density of states): 11 s on 16 vCPUs (AMD EPYC).", "Together these used 9.5 vCPU-minutes."]}}